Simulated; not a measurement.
{"formula": "La4Ni2Ag", "space_group": "Cmcm", "property": "optical response and colour of a metal", "method": {"name": "r²SCAN", "program": "dft", "known_error": "In our tests on 21 metals, its reflectance near 633 nm missed the measured one by 4 percentage points in the median, but by 19 to 28 in copper, TiN and AuAl₂, and in an earlier test by 38 in VN."}, "notes": ["The spectrum is that of independent particles, without local fields or spin–orbit coupling. The free electrons' damping isn't calculated, but taken as 0.1 eV. The transitions between bands are smeared by 0.1 eV, and their lifetimes, which would smooth peaks and dips, are left out.", "A reflectance is a flat surface's at normal incidence, and the colour is that of its mirror reflection in daylight. They and ε are means over polarisations. The film is free-standing and has that mean ε, and the sunlight is AM1.5G. The sphere is far smaller than the wavelength, and a value for a range is a mean over photon energy.", "r²SCAN misplaces the f levels of La, so the transitions from or to them are unreliable.", "The lowest plasmon is taken as the first energy at which ε₁ rises through zero with an ε₂ under 2, or under 5 if that zero is sharp. The strongest peak of energy loss can lie far higher. Over 8 eV ε₁ often grazes zero, so the plasmon can be many eV wide, and another zero could have counted. Its energy hasn't been tested against measurement."], "values": {"unscreened_plasma_energy_of_free_electrons_eV": 2.44, "least_unscreened_plasma_energy_over_polarisations_eV": 1.97, "polarisation_of_plasmon_and_onset": "along a", "lowest_plasmon_eV": 11.2, "interband_onset_eV": null, "reflectance_percent": {"450 nm": 49, "550 nm": 51, "633 nm": 58, "650 nm": 58}, "permittivity_at_633_nm": {"ε1": -5.7, "ε2": 14}, "interband_ε2": {"0.5 eV": 102, "0.75 eV": 73, "1 eV": 49, "1.25 eV": 28, "1.5 eV": 20, "2 eV": 13, "3 eV": 12, "5 eV": 4.4}, "plasmonic_quality_−ε1/ε2_at_633_nm": 0.41, "colour_CIELAB": {"L*": 77, "a*": 3, "b*": 3, "C*": 4}, "sunlight_absorbed_by_an_opaque_piece_percent": 37, "daylight_through_a_10_nm_film_percent": 33, "width_of_hyperbolic_range_eV": 0.0, "absorption_of_a_small_sphere_in_water_um2_per_um3": {"400 to 700 nm": 21, "700 to 1350 nm": 5.1}, "mean_interband_ε2_from_800_to_2500_nm": 50}, "structure": {"cell": {"a": 4.557, "b": 12.648, "c": 13.692}, "sites": [["La", "4a", 0, 0, 0], ["La", "4c", 0, 0.4372, 0.25], ["La", "8f", 0, 0.2687, 0.6099], ["Ni", "8f", 0, 0.3756, 0.0576], ["Ag", "4c", 0, 0.1208, 0.25]], "relaxed_in": "r²SCAN", "starting_structure": "a calculated one from the Alexandria database"}, "ground_state": {"method": "r²SCAN", "program": "dft", "energy_above_hull_meV_per_atom": 70, "magnetic_order": "none"}, "notes_on_the_results": {"notes": ["The free electrons' plasma energy is 2.44 eV (2.9 along a, 2.0 along b and 2.3 along c). The plasmon is given for light polarised along a, where the crystal conducts best. With the transitions between bands, the lowest plasmon lies at 11.20 eV, where that polarisation's ε₁ rises through zero and ε₂, with the free electrons' part, is 0.62.", "For light polarised along a, the ε₂ of the transitions between bands is already over 1 at 0.3 eV, the lowest energy that is looked at, so no onset is given. A clear window, in which it stays under 1 just above the plasmon, is looked for only where the plasmon lies under 5 eV.", "At 633 nm, depending on the polarisation, it reflects 55% along a, 60% along b and 58% along c, a contrast of 4 points by the unrounded values.", "The absorption of a small sphere of it in water has no strong, clear peak between 0.5 and 5 eV, but rises to 119 μm² per μm³ by 5 eV. The sphere's plasmon needs ε₁ near −3.5 and a small ε₂.", "From 0.3 eV, the lowest energy that is looked at, to 0.50 eV, ε₁ is negative for one polarisation and positive for another. But to count as hyperbolic it has to be larger in size than ε₂ in both, and no such range is 0.05 eV wide. Within that stretch it comes nearest at 0.30 eV, where ε is −59 + 208i along a, 31 + 161i along b and 20 + 166i along c."]}, "run_times": {"this_property": ["r²SCAN single point with independent-particle optics (14 atoms, 180 k-points, 90-point k-mesh for the optics, 324 bands, k·p interpolation between the k-points): 2.0 min on 16 vCPUs (Intel Xeon)."]}}